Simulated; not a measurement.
{"title": "Diffusion of Y through TiC, by Ti vacancies", "series": ["Guests in TiC, on the Ti site", "Y in conducting carbides, on a metal's site"], "method": "Plane-wave PAW DFT in our DFT code, in a neutral periodic cell of the ideal crystal, of fixed size, at 0 K, with no zero-point energy or spin–orbit coupling. The learned potentials PET-MAD-S 1.6 and PET-OMat-S 1.0 proposed starting structures, and give none of the values. r²SCAN relaxed them with quicker settings: a 2×2×2 k-mesh, a smearing of 0.2 eV, coarser grids, larger cores for a host's late metals, and plane waves that fade out around 390 eV. r²SCAN's energies are single points at those structures, on a 6×6×6 mesh (interpolated from a coarser one) with that cutoff at 390 eV and a search for lower electronic and magnetic states, and are extrapolated from a smearing of 0.1 eV to none. PBEsol, RPBE and optB86b-vdW gave single points on the coarse mesh, with spin only where r²SCAN has moments and with those structures stretched to each one's own lattice, and take r²SCAN's correction for the mesh.", "search": "As the barrier was high, each potential led a search of its own. In the one that is kept, the potential found 205 forms and tried 582 paths between them. Over both, r²SCAN made 122 relaxations, screened the saddles that could matter by single points, and made 107 climbing-image elastic bands, from bent starts. No saddle's vibrations were calculated. The search allows one vacancy, within 5.6 Å of the guest, and at most one host atom on a wrong site, so it leaves out clusters of vacancies. This is diffusion through the perfect lattice, while in a real film grain boundaries are often much faster.", "definitions": "The migration barrier is the highest saddle of the lowest path found on which the guest can travel without end, over the defect's lowest form. The pair has to travel as a whole, so the vacancy must also get round the guest, or leave it and come back. A binding energy is positive where the two attract. The activation energies are the highest saddle over the lone guest on its site, with and without the cost of making the vacancy, and hold at low temperature while few guests are paired. But where a vacancy costs less than the binding energy, most guests on these sites are paired in equilibrium, so the one with equilibrium vacancies counts from the pair, and equals the migration barrier. Clusters aren't allowed for. A guest that prefers another sort of site has to pay that difference too. A removed host atom goes to a reservoir at either of two limits. Each is where the host meets that pure element (hexagonal close-packed Ti; diamond) or, if that comes first, where the other element's vacancies cost nothing. Each method has its own limits, which are named as in r²SCAN. These are outer bounds, which ignore antisites, the host's other compounds and any that the guest would form. A relaxation volume is by how much the defect would swell a free crystal, and directions are on the conventional cell's three axes.", "known_errors": "Against measurements, the main method's activation energies with equilibrium vacancies, taken at a pure element's chemical potential or midway between the two and not at these records' narrower limits, were 51% off on average (2.25 eV, and at worst 101% too high, for Mo in MoSi₂) for 10 cases in TiC, ZrC, NbC, NiAl, MoSi₂, TiSi₂, CoSi₂ and TiN, and 9 were too high. That misses our mark for the values. The other functionals erred alike. The cell's size and the search's limits explain a part. The rest, which wasn't tested, is probably that real samples are off stoichiometry, and diffuse by clusters of defects or along boundaries. So diffusion in a real film may be many decades faster. The barrier wasn't checked apart from the other terms. In tests, a final mesh 1.6 times as dense moved 9 barriers by 0.01 eV on average (0.4% of their size, and 0.03 eV at most), and 21 vacancies' formation energies by 0.03 eV on average (1.4% of their size, and 0.13 eV at most). Cells of twice the size moved 14 barriers by 0.09 eV on average (3.0% of their size, and 0.39 eV at most), and 12 vacancies' formation energies by 0.07 eV on average (2.3% of their size, and 0.29 eV at most). VASP in our DFT code's place moved 7 barriers by 0.01 eV on average (0.3% of their size, and 0.02 eV at most), and 4 vacancies' formation energies by 0.01 eV on average (0.3% of their size, and 0.02 eV at most). The search can miss a lower path or form. Of 53 routes that a test searched again, twice as hard and with other potentials, 4 ended with a saddle or a resting form over 0.1 eV lower, and 2 with one that much higher, by up to 23% of the barrier. Binding energies are less sure in proportion. The denser mesh moved 7 of them by 0.03 eV on average (9% of their size, and 0.06 eV at most), and the larger cells moved 10 by 0.04 eV (10%, and 0.14 eV at most).", "doubts": ["Some of these results are doubtful; see the notes after them."], "host": {"name": "TiC", "structure": "rock salt", "space_group": "Fm-3m (225)", "r²SCAN lattice constants, Å": [4.328, 4.328, 4.328], "r²SCAN bulk modulus, GPa": 263, "supercell": "128 sites, at least 12.24 Å from their images", "formation energy, eV per atom": {"r²SCAN": -1.04, "PBEsol": -0.93, "RPBE": -0.88, "optB86b-vdW": -0.97}, "r²SCAN mean Bader charges, e": {"Ti": 1.79, "C": -1.79}, "r²SCAN chemical potentials, in eV from the pure elements'": {"Ti-rich (where C vacancies cost nothing)": {"Ti": -1.29, "C": -0.8}, "C-rich": {"Ti": -2.09, "C": 0.0}}}, "values": {"migration barrier, eV": {"r²SCAN": 5.52, "PBEsol": 5.67, "RPBE": 5.21, "optB86b-vdW": 5.37}, "vacancy's formation energy, eV": {"against pure Ti": {"r²SCAN": 6.41, "PBEsol": 5.8, "RPBE": 5.31, "optB86b-vdW": 6.28}, "Ti-rich (where C vacancies cost nothing)": {"r²SCAN": 5.12, "PBEsol": 4.61, "RPBE": 4.05, "optB86b-vdW": 5.2}, "C-rich": {"r²SCAN": 4.32, "PBEsol": 3.94, "RPBE": 3.55, "optB86b-vdW": 4.34}}, "activation energy with equilibrium vacancies, eV": {"Ti-rich (where C vacancies cost nothing)": {"r²SCAN": 9.56, "PBEsol": 9.24, "RPBE": 8.32, "optB86b-vdW": 9.55}, "C-rich": {"r²SCAN": 8.76, "PBEsol": 8.57, "RPBE": 7.82, "optB86b-vdW": 8.69}}, "the lone vacancy": "It rebuilds itself, which gains 3.09 eV in r²SCAN with the quicker settings. Empty or shared sites: Ti, C, C. An atom of C lies off the sites, 1.49 Å from an atom of C. An atom of C lies off the sites, 1.49 Å from an atom of C.", "binding energy of the lowest pair, eV": {"r²SCAN": 1.09, "PBEsol": 1.05, "RPBE": 0.95, "optB86b-vdW": 1.03}, "activation energy at a fixed concentration of vacancies, eV": {"r²SCAN": 4.43, "PBEsol": 4.63, "RPBE": 4.26, "optB86b-vdW": 4.35}, "the path's highest hop that moves the guest": {"in which": "an atom of C moves 1.84 Å, the guest moves 1.83 Å and an atom of C moves 1.51 Å", "its top over the lowest pair, eV": {"r²SCAN": 5.44, "PBEsol": 5.67, "RPBE": 5.21, "optB86b-vdW": 5.36}}, "directions": "That barrier is for travel in all three dimensions.", "agreement": "r²SCAN, PBEsol, RPBE and optB86b-vdW put the migration barrier from 5.21 to 5.67 eV, a spread of 8% of r²SCAN's value."}, "rates": {"about": "Each is log₁₀ of a rate in s⁻¹, as ν exp(−E/kT) with that functional's energy. ν is 7.2 THz, the frequency in a sine-shaped well of the limiting hop's r²SCAN height, length and mass. That leaves out the entropy and the number of equivalent hops, which can add two or more decades, and an error of 0.1 eV is 0.75 decades at 400 °C.", "one pair's passages over the highest saddle": {"100 °C": {"r²SCAN": -61.7, "PBEsol": -63.7, "RPBE": -57.6, "optB86b-vdW": -59.7}, "400 °C": {"r²SCAN": -28.5, "PBEsol": -29.6, "RPBE": -26.2, "optB86b-vdW": -27.4}, "800 °C": {"r²SCAN": -13.1, "PBEsol": -13.8, "RPBE": -11.6, "optB86b-vdW": -12.4}}}, "the lowest form, in r²SCAN": {"form": "The guest is on a site of Ti, 0.18 Å from its centre. Empty or shared sites: C (2.0 Å from the guest), Ti (2.9 Å from the guest), C (4.7 Å from the guest). An atom of C (2.7 Å from the guest) lies off the sites, 1.48 Å from an atom of C. An atom of C (3.4 Å from the guest) lies off the sites, 1.49 Å from an atom of C.", "guest's nearest atoms' distances, Å": {"C": [2.3, 2.3, 2.3, 2.32, 2.36, 2.75]}, "guest's Bader charge, e": 1.67, "guest's Bader volume, Å³": 12.5, "guest's moment, μB": 0.0, "relaxation volume, Å³": 7.9, "atoms around the guest (x y z from it, Å)": "C 2.29 -0.03 0.15; C -2.29 -0.03 0.16; C -0.06 2.30 -0.06; C 0.01 -2.32 0.16; C 0.00 -0.03 2.36; C -0.53 2.27 -1.45; Ti -2.33 -0.05 -1.98; Ti 2.34 -0.06 -2.00; Ti 0.01 -2.37 -1.99; Ti 2.23 2.16 0.19; Ti 2.19 -2.22 0.17; Ti -2.18 -2.23 0.17; Ti -2.27 2.16 0.24; Ti -0.01 2.12 2.36; Ti 2.17 -0.03 2.33; Ti -2.17 -0.05 2.34; Ti 0.01 -2.20 2.32; C 0.53 2.15 -2.52; C -1.95 2.14 -1.93"}, "the highest saddle, in r²SCAN": {"on a hop in which": "an atom of Ti moves 2.87 Å and an atom of C moves 2.37 Å", "guest's nearest atoms' distances, Å": {"C": [2.27, 2.28, 2.33, 2.35, 2.83], "Ti": [2.79]}, "guest's Bader charge, e": 1.6, "guest's Bader volume, Å³": 13.2, "guest's moment, μB": 0.0, "relaxation volume, Å³": 14.1, "atoms around the guest (x y z from it, Å)": "C -0.05 -0.15 -2.27; C 2.27 -0.17 -0.04; C -2.27 -0.04 0.54; C -0.05 -2.35 0.01; Ti -1.15 0.50 2.50; C 1.21 1.66 1.95; Ti 2.27 2.01 -0.08; Ti -0.05 1.99 -2.35; Ti 2.16 -0.17 -2.20; Ti 2.22 -0.22 2.15; Ti 2.13 -2.32 -0.02; Ti -0.05 -2.32 -2.18; Ti -2.21 -0.16 -2.29; Ti -2.43 2.07 -0.04; C 0.44 2.73 1.63; Ti -2.19 -2.36 0.06; Ti -0.05 -2.45 2.16"}, "path": {"about": "Energies here are r²SCAN's with the quicker settings, over form A, which is the lowest with the final ones. These hops can be repeated without end, and each round advances the guest by 2.16 Å along [1 0 0] on average.", "forms": {"A": {"energy, eV": 0.0, "form": "The guest is on a site of Ti, 0.18 Å from its centre. Empty or shared sites: C (2.0 Å from the guest), Ti (2.9 Å from the guest), C (4.7 Å from the guest). An atom of C (2.7 Å from the guest) lies off the sites, 1.48 Å from an atom of C. An atom of C (3.4 Å from the guest) lies off the sites, 1.49 Å from an atom of C."}, "B": {"energy, eV": 1.12, "form": "The guest is on a site of Ti, 0.26 Å from its centre. Empty or shared sites: C (1.9 Å from the guest), Ti (2.8 Å from the guest). An atom of C (3.0 Å from the guest) lies off the sites, 1.47 Å from an atom of C."}, "C": {"energy, eV": 3.99, "form": "The guest is on a site of Ti, 0.24 Å from its centre. Empty or shared sites: C (2.0 Å from the guest), C (2.0 Å from the guest), Ti (2.9 Å from the guest). An atom of C (3.1 Å from the guest) lies off the sites, 1.48 Å from an atom of C. An atom of C (3.2 Å from the guest) lies off the sites, 1.51 Å from an atom of C."}, "D": {"energy, eV": 0.56, "form": "The guest is on a site of Ti, 0.23 Å from its centre. Empty or shared sites: C (2.0 Å from the guest), C (2.0 Å from the guest). An atom of C (3.1 Å from the guest) stands on a site of Ti. An atom of C (2.5 Å from the guest) lies off the sites, 1.4 Å from an atom of C."}, "E": {"energy, eV": 1.17, "form": "The guest is on a site of Ti, 0.27 Å from its centre. Empty or shared sites: C (2.0 Å from the guest), C (2.0 Å from the guest), Ti (2.8 Å from the guest). An atom of C (2.5 Å from the guest) lies off the sites, 1.41 Å from an atom of C. An atom of C (3.0 Å from the guest) lies off the sites, 1.39 Å from an atom of C."}, "F": {"energy, eV": 3.68, "form": "The guest is on a site of Ti, 0.34 Å from its centre. Empty or shared sites: C (1.9 Å from the guest), C (1.9 Å from the guest), Ti (2.7 Å from the guest). An atom of C (2.5 Å from the guest) lies off the sites, 1.4 Å from an atom of C. An atom of C (3.0 Å from the guest) lies off the sites, 1.41 Å from an atom of C."}, "G": {"energy, eV": 2.73, "form": "The guest lies off the sites, 0.99 Å from the nearest. Empty or shared sites: Ti (1.0 Å from the guest), C (1.4 Å from the guest), C (2.0 Å from the guest), Ti (2.2 Å from the guest). An atom of C (2.2 Å from the guest) lies off the sites, 1.43 Å from an atom of C. An atom of C (2.6 Å from the guest) lies off the sites, 1.39 Å from an atom of C."}, "H": {"energy, eV": 4.53, "form": "The guest is on a site of Ti, 0.29 Å from its centre. Empty or shared sites: C (2.0 Å from the guest), C (2.0 Å from the guest), C (2.2 Å from the guest), Ti (2.8 Å from the guest). An atom of C (2.3 Å from the guest) lies off the sites, 1.25 Å from an atom of C. An atom of C (2.4 Å from the guest) lies off the sites, 1.25 Å from an atom of C. An atom of C (3.2 Å from the guest) lies off the sites, 1.4 Å from an atom of C."}}, "hops": [{"from": "A", "to": "B", "in which": "an atom of C moves 2.05 Å", "top, eV": 2.25}, {"from": "B", "to": "C", "in which": "an atom of C moves 1.75 Å", "top, eV": 4.52}, {"from": "C", "to": "D", "in which": "an atom of Ti moves 2.87 Å and an atom of C moves 2.37 Å", "top, eV": 5.49}, {"from": "D", "to": "E", "in which": "an atom of C moves 0.6 Å and an atom of C moves 0.5 Å", "top, eV": 1.17}, {"from": "E", "to": "F", "in which": "an atom of C moves 1.67 Å", "top, eV": 4.44}, {"from": "F", "to": "G", "in which": "an atom of C moves 1.84 Å, the guest moves 1.83 Å and an atom of C moves 1.51 Å", "top, eV": 5.45}, {"from": "G", "to": "H", "in which": "an atom of C moves 1.47 Å", "top, eV": 5.4}, {"from": "H", "to": "F", "in which": "an atom of C moves 1.11 Å", "top, eV": 4.87}, {"from": "F", "to": "E", "in which": "an atom of C moves 1.67 Å", "top, eV": 4.44}, {"from": "E", "to": "D", "in which": "an atom of C moves 0.6 Å and an atom of C moves 0.5 Å", "top, eV": 1.17}, {"from": "D", "to": "C", "in which": "an atom of Ti moves 2.87 Å and an atom of C moves 2.37 Å", "top, eV": 5.49}, {"from": "C", "to": "B", "in which": "an atom of C moves 1.75 Å", "top, eV": 4.52}, {"from": "B", "to": "B", "in which": "an atom of C moves 1.14 Å", "top, eV": 1.55}, {"from": "B", "to": "A", "in which": "an atom of C moves 2.05 Å", "top, eV": 2.25}]}, "notes_on_the_results": {"doubts": ["A host atom's hop limits the path, and atoms can take wrong sites well under its top. Cycles with two host atoms on wrong sites weren't tried, so the barrier is an upper bound.", "The search stopped with hops still untried that might give a lower path."]}, "run_times": ["r²SCAN relaxation of the perfect supercell, in our DFT code (128 atoms): 61 s on 16 vCPUs (AMD EPYC).", "r²SCAN single points at the full cutoff, on the fine mesh with a search for lower electronic states, and on the coarse mesh, in our DFT code, 2 runs (127 to 128 atoms): 325 to 355 s each on 32 vCPUs (AMD EPYC).", "single points in PBEsol, RPBE, optB86b-vdW, in our DFT code, 2 runs (127 to 128 atoms): 92 to 114 s each on 8 vCPUs (AMD EPYC).", "relaxations of a reference crystal or molecule in each functional, in our DFT code, 8 runs (2 to 8 atoms): 4 to 22 s each on 8 vCPUs (AMD EPYC, Intel Xeon).", "a search for forms and paths with the learned potential PET-OMat-S 1.0, which only proposes structures (127 atoms): 4,889 s on 8 vCPUs (Intel Xeon).", "a stretch of the search for the lowest path, which is many r²SCAN relaxations and elastic bands, in our DFT code, 2 runs (127 atoms): 733 to 1,788 s each on one H100.", "a search for forms and paths with the learned potential PET-MAD-S 1.6, which only proposes structures (127 atoms): 16,777 s on 8 vCPUs (AMD EPYC).", "r²SCAN single points at the full cutoff, on the fine mesh with a search for lower electronic states, and on the coarse mesh, in our DFT code, 6 runs (127 to 128 atoms): 28 to 38 s each on one H100.", "single points in PBEsol, RPBE, optB86b-vdW, in our DFT code, 2 runs (127 to 128 atoms): 11 to 31 s each on one H100.", "a search for single sites' forms with the learned potential PET-OMat-S 1.0, which only proposes structures, 2 runs (127 to 128 atoms): 70 to 456 s each on 4 vCPUs (AMD EPYC).", "r²SCAN relaxations of one site, in our DFT code, 2 runs (127 to 128 atoms): 92 to 619 s each on 8 vCPUs (AMD EPYC, Intel Xeon 6975P-C)."]}